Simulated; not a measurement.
{"material": "PtSn₂ on Si(111)", "family": "metallic compounds on silicon and germanium", "design": {"semiconductor": "Si", "face": "(111)", "contact": "PtSn2"}, "name": "PtSn₂ on Si(111)", "semiconductor": "Si", "semiconductor_face": "(111)", "contact": "PtSn2", "contact_structure": "relaxed from COD 1539835", "contact_space_group": "Fm-3m", "spin": "none, so any magnetic order is left out", "terminating_element": null, "segregated_element": null, "method": "Periodic cells of alternating semiconductor and contact, each with two interfaces and its own orientation of the contact, which takes the strain. The learned potential PET-MAD chose each cell's endings and arrangement. Our DFT code then relaxed all but the semiconductor's middle in r²SCAN (PAW, 480 eV). A barrier joins r²SCAN's Fermi level to the bulk's HSE06 band edges through the electrostatic potential in that middle, with spin–orbit coupling in the valence edge. It and the interface energy are means of the cell's two interfaces. The interface energy is against the bulk semiconductor and the strained contact, whose strain energy is the learned potential's, at the chemical potentials given, which are in the middle of any range that is left free, and against the pure element for any added atoms. That with no reservoir has each cell at the potentials that favour it least, of those that the two crystals allow. A relaxation has settled once its forces are under 0.12 eV/Å and the next step promises under 0.03 eV, or once they are under 0.35 eV/Å and two steps have gained under 0.03 eV.", "check_against_measurements": {"summary": "This method failed its comparison with measurements on such contacts. Against published barriers of 12 compound contacts on Si and Ge, half of them sputtered nitrides and most with one reading, it was 0.30 eV off (root mean square). The difference between two contacts was 0.36 eV off, which is worse than the 0.26 eV of predicting none, and had the right sign in only 7 of 18 pairs that differ by 0.2 eV or more. Three of the nitrides, including the worst miss, had an amorphous layer at the interface, which the calculation lacks, but it fails without them too. SiGe and interface energies are unchecked. So these values are this method's, and aren't known to be a real contact's.", "properties": {}}, "notes": ["with one cell, the barrier is that of the arrangement found, and another search could give a different one", "every interface is clean and at 0 K; the search lets the outer 3 to 4 Å of each crystal mix, which for a reactive metal can take up most or all of the contact, as that may be only 11 Å thick", "the search is short and can miss the lowest arrangement, and the barriers have no image lowering or band bending", "the k-mesh is shifted to leave out the zone's centre, so states at a band's very edge aren't sampled; a negative barrier means that the Fermi level lies in the band, and its size is rough", "VASP supplied the band edges' small steps from the k-mesh to the true extrema, and the spin–orbit shift"], "caution": "Some of these results are doubtful; see the notes after them.", "electron_barrier_eV": 0.83, "hole_barrier_eV": 0.28, "hse06_band_gap_eV": 1.12, "interface_energy_J_per_m2": 0.46, "interface_energy_with_no_reservoir_J_per_m2": 0.88, "values_are": "means over the cells", "cells_without_a_result": 0, "barrier_standard_error_eV": 0.14, "barrier_standard_error_is": "from the 0.14 eV by which such a contact's cells usually scatter", "chemical_potentials_against_the_elements_eV": {"Si": 0.0, "Pt": -0.78, "Sn": -0.39}, "cells": [{"contact_face": "(111)", "contact_strains_percent": [-3.1, -3.1], "area_angstrom2": 51.3, "formula": "Pt12Si61Sn17", "electron_barrier_eV": 0.83, "hole_barrier_eV": 0.28, "interface_energy_J_per_m2": 0.46, "rough_electron_barriers_at_the_semiconductors_upper_and_lower_faces_from_the_field_in_its_middle_eV": [0.93, 0.74], "k_mesh": [4, 4, 1], "largest_force_eV_per_angstrom": 0.084, "relaxation_settled": true, "thickest_mixed_layer_angstrom": 0.0, "contact_atoms": 29, "contact_atoms_over_3.6_angstrom_from_the_semiconductors": 18, "structure_from_the_learned_potential": {"lattice_angstrom": [[7.693, 0.0, 0.0], [-3.846, 6.662, 0.0], [-1.306, 1.12, 36.213]], "species": ["Sn", "Sn", "Sn", "Sn", "Sn", "Sn", "Pt", "Pt", "Pt", "Si", "Si", "Si", "Si", "Si", "Si", "Si", "Si", "Si", "Si", "Si", "Si", "Si", "Si", "Si", "Si", "Si", "Si", "Si", "Si", "Si", "Si", "Si", "Si", "Si", "Si", "Si", "Si", "Si", "Si", "Si", "Si", "Si", "Si", "Si", "Si", "Si", "Si", "Si", "Si", "Si", "Si", "Si", "Si", "Si", "Si", "Si", "Si", "Si", "Si", "Si", "Si", "Si", "Si", "Si", "Si", "Si", "Si", "Si", "Si", "Si", "Pt", "Pt", "Pt", "Sn", "Sn", "Sn", "Sn", "Sn", "Pt", "Pt", "Pt", "Sn", "Sn", "Sn", "Sn", "Sn", "Sn", "Pt", "Pt", "Pt"], "cartesian_positions_angstrom": [[0.729, 1.145, -16.644], [0.646, 5.468, -16.643], [4.433, 3.373, -16.645], [3.176, 5.818, -14.684], [-0.837, 3.166, -14.69], [3.467, 1.013, -14.683], [0.678, 5.308, -13.829], [0.852, 1.258, -13.83], [4.272, 3.432, -13.832], [-1.91, 5.553, -13.434], [1.932, 3.332, -13.35], [1.67, 5.524, -11.524], [0.172, 2.012, -11.525], [3.96, 2.47, -11.527], [-1.913, 5.554, -11.157], [3.716, 6.522, -10.634], [3.801, 0.198, -10.633], [-1.718, 3.283, -10.632], [1.933, 3.335, -10.586], [3.792, 6.62, -8.263], [3.844, 0.076, -8.263], [-1.848, 3.302, -8.263], [1.93, 3.334, -8.22], [0.021, 4.491, -7.474], [1.879, 1.102, -7.474], [3.887, 4.405, -7.474], [5.775, 1.112, -7.434], [1.923, 1.11, -5.104], [0.0, 4.442, -5.104], [5.77, 1.11, -5.104], [3.846, 4.442, -5.104], [3.846, 2.221, -4.318], [1.923, 5.552, -4.318], [0.0, 2.221, -4.318], [-1.923, 5.552, -4.318], [3.846, 2.221, -1.963], [1.923, 5.552, -1.963], [0.0, 2.221, -1.963], [-1.923, 5.552, -1.963], [-1.923, 3.331, -1.178], [-3.846, 6.662, -1.178], [1.923, 3.331, -1.178], [0.0, 6.662, -1.178], [-1.923, 3.331, 1.178], [-3.846, 6.662, 1.178], [1.923, 3.331, 1.178], [0.0, 6.662, 1.178], [0.0, 4.442, 1.963], [1.923, 1.11, 1.963], [3.846, 4.442, 1.963], [5.77, 1.11, 1.963], [0.0, 4.442, 4.318], [1.923, 1.11, 4.318], [3.846, 4.442, 4.318], [5.77, 1.11, 4.318], [1.923, 5.552, 5.104], [3.846, 2.221, 5.104], [-1.923, 5.552, 5.104], [0.0, 2.221, 5.104], [-1.94, 5.606, 7.402], [3.915, 2.196, 7.477], [0.021, 2.228, 7.451], [1.853, 5.547, 7.564], [7.669, -0.0, 8.239], [-1.876, 3.414, 8.248], [1.989, 3.26, 8.267], [3.737, 0.012, 8.435], [-1.887, 4.317, 10.469], [1.968, 2.359, 10.476], [8.033, 0.021, 10.578], [2.876, 0.011, 10.725], [3.436, 4.364, 11.065], [-0.42, 2.334, 11.08], [0.791, 4.745, 11.722], [4.629, 1.945, 11.728], [2.935, 0.001, 13.56], [3.31, 4.553, 13.703], [-0.532, 2.124, 13.709], [0.618, 0.004, 14.949], [4.468, 2.193, 14.567], [0.622, 4.479, 14.589], [1.956, 2.28, 15.695], [-1.91, 4.381, 15.694], [5.683, 0.015, 15.682], [0.625, 0.009, 17.646], [4.48, 2.221, 17.547], [0.632, 4.454, 17.533], [1.956, 2.221, 18.595], [-1.961, 4.417, 18.594], [5.746, 0.048, 18.604]]}, "structure_relaxed_in_r2scan": {"lattice_angstrom": [[7.693, 0.0, 0.0], [-3.846, 6.662, 0.0], [-1.293, 1.145, 36.246]], "species": ["Sn", "Sn", "Sn", "Sn", "Sn", "Sn", "Pt", "Pt", "Pt", "Si", "Si", "Si", "Si", "Si", "Si", "Si", "Si", "Si", "Si", "Si", "Si", "Si", "Si", "Si", "Si", "Si", "Si", "Si", "Si", "Si", "Si", "Si", "Si", "Si", "Si", "Si", "Si", "Si", "Si", "Si", "Si", "Si", "Si", "Si", "Si", "Si", "Si", "Si", "Si", "Si", "Si", "Si", "Si", "Si", "Si", "Si", "Si", "Si", "Si", "Si", "Si", "Si", "Si", "Si", "Si", "Si", "Si", "Si", "Si", "Si", "Pt", "Pt", "Pt", "Sn", "Sn", "Sn", "Sn", "Sn", "Pt", "Pt", "Pt", "Sn", "Sn", "Sn", "Sn", "Sn", "Sn", "Pt", "Pt", "Pt"], "cartesian_positions_angstrom": [[0.725, 1.108, -16.653], [0.656, 5.412, -16.625], [4.405, 3.329, -16.648], [3.189, 5.794, -14.695], [-0.832, 3.182, -14.758], [3.452, 0.959, -14.692], [0.712, 5.27, -13.832], [0.841, 1.259, -13.871], [4.254, 3.388, -13.881], [-1.932, 5.52, -13.395], [1.94, 3.291, -13.349], [1.669, 5.533, -11.514], [0.172, 2.018, -11.534], [3.955, 2.488, -11.514], [-1.898, 5.58, -11.124], [3.712, 6.532, -10.635], [3.814, 0.225, -10.623], [-1.715, 3.299, -10.636], [1.927, 3.347, -10.562], [3.788, 6.626, -8.266], [3.842, 0.085, -8.259], [-1.847, 3.309, -8.267], [1.926, 3.333, -8.209], [0.018, 4.498, -7.473], [1.875, 1.102, -7.47], [3.884, 4.411, -7.476], [5.772, 1.12, -7.434], [1.923, 1.11, -5.104], [0.0, 4.442, -5.104], [5.77, 1.11, -5.104], [3.846, 4.442, -5.104], [3.846, 2.221, -4.318], [1.923, 5.552, -4.318], [0.0, 2.221, -4.318], [-1.923, 5.552, -4.318], [3.846, 2.221, -1.963], [1.923, 5.552, -1.963], [0.0, 2.221, -1.963], [-1.923, 5.552, -1.963], [-1.923, 3.331, -1.178], [-3.846, 6.662, -1.178], [1.923, 3.331, -1.178], [0.0, 6.662, -1.178], [-1.923, 3.331, 1.178], [-3.846, 6.662, 1.178], [1.923, 3.331, 1.178], [0.0, 6.662, 1.178], [0.0, 4.442, 1.963], [1.923, 1.11, 1.963], [3.846, 4.442, 1.963], [5.77, 1.11, 1.963], [0.0, 4.442, 4.318], [1.923, 1.11, 4.318], [3.846, 4.442, 4.318], [5.77, 1.11, 4.318], [1.923, 5.552, 5.104], [3.846, 2.221, 5.104], [-1.923, 5.552, 5.104], [0.0, 2.221, 5.104], [-1.937, 5.614, 7.39], [3.912, 2.192, 7.478], [0.017, 2.228, 7.455], [1.843, 5.547, 7.564], [7.663, -0.002, 8.207], [-1.89, 3.422, 8.227], [1.989, 3.261, 8.256], [3.736, 0.013, 8.415], [-1.883, 4.303, 10.461], [1.964, 2.342, 10.473], [8.067, 0.027, 10.538], [2.88, 0.023, 10.735], [3.444, 4.374, 11.063], [-0.414, 2.304, 11.095], [0.77, 4.749, 11.742], [4.624, 1.956, 11.725], [2.953, 0.012, 13.548], [3.32, 4.535, 13.693], [-0.492, 2.161, 13.705], [0.632, -0.001, 14.93], [4.499, 2.175, 14.553], [0.621, 4.486, 14.653], [1.982, 2.259, 15.714], [-1.914, 4.387, 15.714], [5.698, 0.02, 15.691], [0.646, 0.014, 17.619], [4.494, 2.218, 17.532], [0.643, 4.447, 17.53], [1.97, 2.188, 18.602], [-1.964, 4.425, 18.562], [5.766, 0.038, 18.583]]}}], "notes_on_the_results": {"notes": ["at hole barriers under 0.25 eV the Fermi level is inside r²SCAN's own valence band, whose holes may hold the barrier up", "the search could add or remove atoms at the chemical potentials given, as if from a reservoir, and the interface energy includes what that gained; had the two crystals been their only source, with pure elements left over, the same cells would give 0.88 J/m², or less if those elements reacted in turn"]}, "run_times": ["structure search with the learned potential PET-MAD, 3 runs (90 to 125 atoms): 616 to 691 s each on 16 vCPUs (AMD EPYC).", "r²SCAN relaxation in our DFT code (90 atoms): 101 s on 16 vCPUs (AMD EPYC).", "r²SCAN single point in our DFT code (90 atoms): 175 s on 16 vCPUs (AMD EPYC)."]}